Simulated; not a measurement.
{"title": "The residual resistivity of Al (fcc) with W on sites of Al, 12.0 for each 100 of all its sites", "composition, at.%": {"Al": 88.0, "W": 12.0}, "the perfect crystal": "Al (fcc), Fm-3m (225)", "series": ["The residual resistivity of Al (fcc) with W on sites of Al", "The residual resistivity of Al (fcc) with defects, about 12 for each 100 of all the crystal's sites", "The residual resistivity of metals with W on sites of the host, about 12 for each 100 of all the crystal's sites"], "method": "The Kubo–Greenwood formula, summed by our own script on the levels and velocities of plane-wave PAW DFT in VASP 6.6.1, in r²SCAN, PBEsol and LDA, all on structures that PBEsol relaxed at 400 eV on 2×2×2 k-points. Each method has one self-consistent run on each cell, on 8 other inequivalent k-points, at 400 eV, with a Gaussian smearing of 0.1 eV and the PBE PAW datasets Al and W. The runs have no spin, and no moments were tried. A periodic cell conducts perfectly by itself, so each one's conductivity, as a mean over directions, was summed with an added scattering rate η of 0.1 to 0.5 eV (a Lorentzian's half width), and fitted to 1/(ρ + aη) + cη. The result is the cells' mean ρ, and the extrapolation is our own. The atoms are at rest, so it leaves out phonons, as well as grain boundaries, surfaces, spin–orbit coupling and localisation beyond the cell.", "structures found by": "Three supercells of different shapes each had 208 Al sites. In each, 25 random Al atoms were replaced by W. Each cell was shaken and relaxed on the learned potential PET-MAD, and PBEsol then relaxed its atoms and its cell. The disorder is frozen in, and wasn't annealed. We didn't calculate whether the crystal would hold so much, or would hold it in this form, so a real film may instead have other defects, clusters or a second phase.", "our tests": "We compared about 680 of our results with about 3 defects for each 100 sites, in PBEsol, with the dilute limit by another method and program, which they needn't match exactly. In hosts with ample carriers, about 530 defects with no spin gave a median of 0.99 times that limit, with four fifths between 0.78 and 1.22 times, and all between 0.3 and 2.5. Another 70 weak scatterers, whose limit is under 5 µΩ·cm, gave 0.8 to 2.3 times, and 34 that were run with spin 0.2 to 1.9. In semimetals and other hosts with few carriers, 46 gave 0.1 to 3.3 times. That leaves out the cases that we call unresolved and ten whose guests lay in another place, and no larger amount was compared. The functionals share these errors, so their spread is no bound on them.", "lab check": "This method narrowly passed its lab check on crystals. r²SCAN (or PBEsol, for three with moments) was off by a factor of 1.32 on average, where our limit for passing is 1.35, against the measured residual resistivities of 21 crystals with 2 to 26% of vacancies or solutes. It gave 0.6 to 1.3 times the measured value, but 3.5 times for one nitride whose perfect crystal is unstable. It put in the right order all ten pairs that differ only in amount, and whose measured values differ by over 20%. None had interstitials or exchanged atoms, and none was of NiAl, TiN, Ru, Mo, Rh or Ir.", "results": {"r²SCAN": {"the residual resistivity, in µΩ·cm": 89.6, "the same from each cell alone, µΩ·cm": [91.8, 86.2, 90.8], "the same from η of 0.2 to 0.6 eV, µΩ·cm": 89.7, "the same for the perfect crystal, which should give zero, µΩ·cm": 0.0, "states at the Fermi level, per eV and atom": 0.4, "the perfect crystal's states there": 0.41}, "PBEsol": {"the residual resistivity, in µΩ·cm": 87.2, "the same from each cell alone, µΩ·cm": [88.6, 84.9, 87.9], "the same from η of 0.2 to 0.6 eV, µΩ·cm": 87.3, "the same for the perfect crystal, which should give zero, µΩ·cm": 0.1, "states at the Fermi level, per eV and atom": 0.43, "the perfect crystal's states there": 0.43}, "LDA": {"the residual resistivity, in µΩ·cm": 86.8, "the same from each cell alone, µΩ·cm": [88.1, 84.8, 87.5], "the same from η of 0.2 to 0.6 eV, µΩ·cm": 86.9, "the same for the perfect crystal, which should give zero, µΩ·cm": 0.1, "states at the Fermi level, per eV and atom": 0.43, "the perfect crystal's states there": 0.42}}, "the methods' range, as % of their mean": 3, "the resistivity over the number of defects for each 100 of all the sites, µΩ·cm": {"r²SCAN": 7.5, "PBEsol": 7.3, "LDA": 7.2}, "each element's rough share of the states at the Fermi level within the atoms' spheres, in r²SCAN, %": {"Al": 38, "W": 62}, "the relaxed cells, in PBEsol": {"density, g/cm³": 4.86, "the perfect crystal's density, g/cm³": 2.76, "swelling over the perfect crystal with as many sites, % by volume (unsure by 0.5 points or more)": -3.3, "the largest principal strain of any cell against the perfect crystal, at equal volumes, % (unsure by up to 2 points)": 0.9, "rms move of the atoms from their sites, Å": 0.1, "shortest and typical distance from an atom of the first element to the nearest of the second, Å": {"W–W": [2.61, 2.75], "W–Al": [2.65, 2.71], "Al–Al": [2.64, 2.74]}}, "the first cell": {"vectors, Å": [[4.008, -9.892, 9.943], [3.936, -7.93, -11.919], [13.942, 5.952, 0.052]], "atoms, Å": [["Al", 17.88, -3.94, -9.88], ["Al", 17.89, -5.88, -7.92], ["Al", 17.95, -7.78, -5.92], ["Al", 15.98, -11.89, -4.0], ["Al", 17.95, -9.98, -3.92], ["Al", 19.9, -7.93, -3.87], ["Al", 17.87, -11.85, -1.82], ["Al", 12.0, -5.88, -9.96], ["Al", 13.87, -3.89, -9.9], ["Al", 15.88, -2.0, -9.85], ["Al", 9.94, -9.86, -7.92], ["Al", 11.96, -7.92, -7.93], ["Al", 13.86, -5.84, -7.93], ["Al", 15.91, -3.91, -7.84], ["Al", 9.91, -11.83, -5.96], ["Al", 11.95, -9.86, -5.89], ["Al", 13.92, -7.86, -5.91], ["Al", 15.87, -5.89, -5.98], ["Al", 17.99, -3.92, -5.9], ["Al", 9.84, -13.91, -4.04], ["Al", 11.95, -11.92, -3.89], ["Al", 14.01, -9.93, -3.9], ["Al", 15.98, -7.87, -3.97], ["Al", 17.99, -5.89, -3.89], ["Al", 9.98, -15.87, -2.0], ["Al", 11.89, -13.89, -1.94], ["Al", 13.99, -12.0, -1.86], ["Al", 15.89, -10.0, -1.88], ["Al", 17.9, -7.99, -1.95], ["Al", 17.87, -9.97, 0.08], ["Al", 19.86, -8.0, -0.05], ["Al", 5.97, -7.97, -9.97], ["Al", 9.98, -4.01, -9.91], ["Al", 7.85, -7.89, -7.99], ["Al", 9.92, -5.92, -8.02], ["Al", 13.87, -1.99, -7.89], ["Al", 15.9, 0.05, -7.82], ["Al", 7.86, -9.83, -6.02], ["Al", 9.92, -7.91, -5.95], ["Al", 11.89, -5.92, -5.94], ["Al", 13.84, -3.96, -5.92], ["Al", 15.9, -2.01, -5.9], ["Al", 7.89, -11.84, -3.94], ["Al", 9.88, -9.92, -3.93], ["Al", 11.95, -7.93, -3.86], ["Al", 13.93, -5.89, -3.87], ["Al", 15.98, -3.97, -3.89], ["Al", 7.92, -14.02, -1.95], ["Al", 9.87, -11.95, -1.93], ["Al", 11.98, -9.97, -1.91], ["Al", 14.02, -7.91, -1.97], ["Al", 17.91, -3.93, -1.91], ["Al", 7.89, -15.87, 0.01], ["Al", 11.85, -11.92, 0.05], ["Al", 13.99, -9.96, 0.04], ["Al", 15.92, -7.92, 0.02], ["Al", 17.92, -6.0, -0.01], ["Al", 13.91, -11.89, 2.06], ["Al", 15.87, -9.94, 2.11], ["Al", 17.92, -7.96, 2.08], ["Al", 4.01, -7.92, -7.9], ["Al", 5.98, -5.94, -7.96], ["Al", 7.85, -4.0, -7.98], ["Al", 7.92, -5.96, -5.91], ["Al", 9.88, -4.03, -5.99], ["Al", 11.82, -2.01, -5.89], ["Al", 13.96, 0.0, -5.91], ["Al", 6.03, -9.91, -3.93], ["Al", 7.89, -7.95, -3.9], ["Al", 9.92, -5.91, -3.85], ["Al", 11.9, -3.94, -3.81], ["Al", 13.93, -1.98, -3.9], ["Al", 15.93, 0.0, -3.93], ["Al", 6.06, -11.82, -1.9], ["Al", 9.91, -8.01, -1.98], ["Al", 11.86, -5.89, -1.92], ["Al", 14.07, -3.96, -1.92], ["Al", 16.05, -1.91, -1.9], ["Al", 7.98, -11.96, -0.03], ["Al", 9.89, -9.92, 0.01], ["Al", 11.96, -7.95, -0.03], ["Al", 14.01, -5.94, -0.04], ["Al", 16.03, -3.98, -0.03], ["Al", 7.97, -13.9, 2.01], ["Al", 9.89, -11.92, 1.98], ["Al", 11.98, -9.89, 2.06], ["Al", 13.94, -7.94, 2.07], ["Al", 15.96, -5.95, 2.07], ["Al", 17.96, -3.98, 1.94], ["Al", 15.82, -7.95, 4.07], ["Al", 17.95, -5.97, 4.07], ["Al", 4.02, -5.92, -5.91], ["Al", 6.03, -3.97, -5.9], ["Al", 7.92, -1.95, -5.94], ["Al", 4.04, -7.92, -4.01], ["Al", 7.92, -3.98, -3.9], ["Al", 9.84, -2.0, -3.96], ["Al", 11.88, -0.03, -3.94], ["Al", 13.92, 1.89, -3.93], ["Al", 5.99, -7.93, -1.94], ["Al", 7.86, -5.81, -1.99], ["Al", 11.93, -1.94, -1.94], ["Al", 13.97, 0.02, -1.86], ["Al", 5.99, -9.85, -0.05], ["Al", 7.98, -7.92, -0.06], ["Al", 9.89, -5.91, -0.08], ["Al", 11.93, -3.95, -0.03], ["Al", 13.97, -1.98, -0.03], ["Al", 16.02, 0.0, 0.05], ["Al", 5.99, -11.91, 2.03], ["Al", 7.96, -9.87, 2.07], ["Al", 9.99, -7.94, 2.0], ["Al", 11.94, -5.96, 1.96], ["Al", 13.95, -3.96, 1.93], ["Al", 15.99, -2.01, 2.0], ["Al", 7.97, -11.92, 4.03], ["Al", 9.98, -9.8, 4.07], ["Al", 11.99, -7.92, 4.14], ["Al", 13.89, -5.87, 4.04], ["Al", 15.98, -3.97, 4.0], ["Al", 13.89, -7.93, 6.05], ["Al", 15.92, -5.96, 5.94], ["Al", 4.02, -4.03, -3.99], ["Al", 5.99, -1.97, -3.97], ["Al", 7.91, -0.01, -3.87], ["Al", 4.1, -5.95, -1.99], ["Al", 11.84, 2.0, -1.94], ["Al", 13.81, 4.03, -1.94], ["Al", 5.94, -5.89, -0.01], ["Al", 7.94, -3.87, -0.02], ["Al", 11.87, -0.02, -0.01], ["Al", 13.83, 2.11, 0.03], ["Al", 5.92, -7.93, 1.98], ["Al", 7.96, -5.97, 1.98], ["Al", 9.97, -3.96, 2.02], ["Al", 11.97, -1.99, 1.98], ["Al", 13.96, 0.03, 1.97], ["Al", 5.91, -9.85, 4.03], ["Al", 8.0, -7.89, 4.07], ["Al", 10.05, -5.97, 4.06], ["Al", 11.99, -3.96, 4.08], ["Al", 14.01, -1.96, 4.05], ["Al", 15.94, 0.02, 4.05], ["Al", 5.87, -11.9, 5.94], ["Al", 8.02, -9.81, 5.99], ["Al", 15.94, -2.01, 6.0], ["Al", 12.04, -7.88, 7.97], ["Al", 14.0, -5.79, 7.93], ["Al", 15.92, -3.96, 8.0], ["Al", 1.93, -3.94, -1.95], ["Al", 3.94, -1.95, -2.07], ["Al", 6.0, 0.09, -1.98], ["Al", 3.99, -3.87, -0.04], ["Al", 5.95, -1.94, -0.03], ["Al", 8.0, -0.13, -0.08], ["Al", 9.93, 2.05, -0.08], ["Al", 4.0, -5.93, 1.98], ["Al", 6.0, -3.93, 2.04], ["Al", 8.02, -2.0, 2.0], ["Al", 9.97, 0.0, 1.99], ["Al", 11.87, 2.07, 1.95], ["Al", 3.94, -7.95, 4.08], ["Al", 5.94, -5.97, 4.03], ["Al", 8.03, -3.98, 4.02], ["Al", 10.04, -1.98, 4.09], ["Al", 11.99, 0.04, 4.0], ["Al", 5.83, -7.97, 5.98], ["Al", 7.97, -5.93, 5.96], ["Al", 10.0, -3.96, 6.05], ["Al", 12.08, -1.96, 6.02], ["Al", 5.9, -9.89, 7.88], ["Al", 7.98, -7.85, 7.89], ["Al", 10.07, -5.94, 8.02], ["Al", 2.04, -1.9, -0.08], ["Al", 4.05, 0.09, 0.01], ["Al", 6.1, 2.06, 0.07], ["Al", 1.98, -3.91, 1.92], ["Al", 3.98, -2.0, 2.04], ["Al", 6.0, 0.05, 1.98], ["Al", 3.95, -3.9, 4.0], ["Al", 3.9, -5.85, 5.98], ["Al", 3.87, -8.0, 7.96], ["Al", 17.84, -1.98, -11.83], ["W", 16.03, -13.78, -2.05], ["W", 19.83, -10.03, -1.91], ["W", 15.89, -11.96, 0.19], ["W", 7.92, -5.89, -9.95], ["W", 5.92, -9.96, -7.98], ["W", 11.87, -3.93, -7.89], ["W", 5.94, -11.81, -6.0], ["W", 15.98, -5.99, -2.01], ["W", 9.91, -13.98, -0.02], ["W", 5.98, -7.85, -5.9], ["W", 8.0, -9.93, -1.96], ["W", 13.9, -9.93, 4.11], ["W", 5.99, -5.98, -4.0], ["W", 9.95, -3.82, -1.93], ["W", 17.8, -4.02, 6.02], ["W", 2.0, -3.97, -5.91], ["W", 5.89, -3.83, -1.98], ["W", 7.82, -2.05, -2.02], ["W", 9.95, -0.07, -2.0], ["W", 4.01, -7.89, 0.03], ["W", 9.98, -2.02, 0.06], ["W", 9.99, -7.81, 6.04], ["W", 11.96, -5.91, 6.04], ["W", 14.07, -3.93, 5.94], ["W", 11.86, 4.09, 0.06]]}, "run_times": ["relaxations with the learned potential PET-MAD, and not DFT, 4 runs (208 atoms): 35 to 52 s each on 4 vCPUs (AMD EPYC, Intel Xeon).", "PBEsol relaxation, in VASP, 4 runs (208 atoms): 243 to 1,577 s each on 32 vCPUs (AMD EPYC).", "r²SCAN single point with optical matrix elements, in VASP, 6 runs (208 atoms): 614 to 1,769 s each on 32 vCPUs (AMD EPYC, Intel Xeon).", "PBEsol single point with optical matrix elements, in VASP, 6 runs (208 atoms): 307 to 1,523 s each on 32 vCPUs (AMD EPYC, Intel Xeon).", "LDA single point with optical matrix elements, in VASP, 6 runs (208 atoms): 200 to 1,052 s each on 32 vCPUs (AMD EPYC)."]}